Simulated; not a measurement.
{"formula": "MoPt", "space_group": "Pmma", "property": "cell", "units": {"volume": "Å³ per atom", "a": "Å", "b": "Å", "c": "Å"}, "notes": ["A calculated cell leaves out zero-point and thermal expansion, unless its method names them.", "The starting structure is a calculated one from the Materials Project, with 4 atoms in the primitive cell.", "A method without structure_from relaxed the crystal itself. Its time sums all of its runs on this crystal, with any search of magnetic orders. A method with structure_from starts from that ground state, whose runs its time leaves out, and so does one with relaxed_again_from, which then relaxes the crystal by its own method. Runs on elements and free atoms, which many crystals share, are mostly left out too. Machines differ, so like runs' times can differ severalfold. K-points are counted before symmetry."], "calculated": {"learned potentials": [{"method": "MACE-MPA-0 (a learned potential that was trained on PBE), at its own relaxed structure and not DFT's", "program": "UPET 0.3.1; MACE 0.3.16; ASE 3.30", "calculation": "a look by learned potentials", "values": {"volume": 15.2}, "vCPU_hours": 0.21, "longest_run": "The learned potentials MACE-MPA-0, PET-MAD, PET-OMat and PET-OMATPES, relaxation in each (1 atom): 28 s on 4 vCPUs (AMD EPYC)", "time_is_shared_with": ["PET-MAD", "PET-OMATPES", "PET-OMat"]}, {"method": "PET-MAD (a learned potential that was trained on r²SCAN), at its own relaxed structure and not DFT's", "program": "UPET 0.3.1; MACE 0.3.16; ASE 3.30", "calculation": "a look by learned potentials", "values": {"volume": 15.11}, "vCPU_hours": 0.21, "longest_run": "The learned potentials MACE-MPA-0, PET-MAD, PET-OMat and PET-OMATPES, relaxation in each (1 atom): 28 s on 4 vCPUs (AMD EPYC)", "time_is_shared_with": ["PET-OMATPES", "PET-OMat", "MACE-MPA-0"]}, {"method": "PET-OMat (a learned potential that was trained on PBE), at its own relaxed structure and not DFT's", "program": "UPET 0.3.1; MACE 0.3.16; ASE 3.30", "calculation": "a look by learned potentials", "values": {"volume": 15.36}, "vCPU_hours": 0.21, "longest_run": "The learned potentials MACE-MPA-0, PET-MAD, PET-OMat and PET-OMATPES, relaxation in each (1 atom): 28 s on 4 vCPUs (AMD EPYC)", "time_is_shared_with": ["PET-MAD", "PET-OMATPES", "MACE-MPA-0"]}, {"method": "PET-OMATPES (a learned potential that was trained on r²SCAN), at its own relaxed structure and not DFT's", "program": "UPET 0.3.1; MACE 0.3.16; ASE 3.30", "calculation": "a look by learned potentials", "values": {"volume": 15.16}, "vCPU_hours": 0.21, "longest_run": "The learned potentials MACE-MPA-0, PET-MAD, PET-OMat and PET-OMATPES, relaxation in each (1 atom): 28 s on 4 vCPUs (AMD EPYC)", "time_is_shared_with": ["PET-MAD", "PET-OMat", "MACE-MPA-0"]}], "the local density approximation": [{"method": "LDA", "program": "our DFT code", "values": {"volume": 14.62, "a": 4.429, "b": 2.703, "c": 4.885}, "vCPU_hours": 0.16, "longest_run": "Our DFT code, LDA relaxation (4 atoms, 3,520 k-points, 6 steps): 13 s on 16 vCPUs (AMD EPYC)"}], "GGAs": [{"method": "AM05", "program": "VASP 6.6.1", "values": {"volume": 14.78, "a": 4.446, "b": 2.713, "c": 4.903}}, {"method": "BLYP", "program": "our DFT code", "values": {"volume": 16.14, "a": 4.564, "b": 2.798, "c": 5.056}, "vCPU_hours": 0.17, "longest_run": "Our DFT code, BLYP relaxation (4 atoms, 3,240 k-points, 5 steps): 11 s on 16 vCPUs (AMD EPYC)"}, {"method": "PBE", "program": "VASP 6.6.1", "values": {"volume": 15.38, "a": 4.502, "b": 2.75, "c": 4.97}}, {"method": "PBE", "program": "our DFT code", "values": {"volume": 15.38, "a": 4.501, "b": 2.75, "c": 4.97}, "vCPU_hours": 0.17, "longest_run": "Our DFT code, PBE relaxation (4 atoms, 3,400 k-points, 4 steps): 11 s on 16 vCPUs (Intel Xeon)"}, {"method": "PBEsol", "program": "our DFT code", "values": {"volume": 14.87, "a": 4.454, "b": 2.718, "c": 4.914}, "vCPU_hours": 0.19, "longest_run": "Our DFT code, PBEsol single point (8 atoms, 264 k-points, spin-polarised, light settings): 14 s on 4 vCPUs (AMD EPYC)"}, {"method": "PBEsol", "program": "VASP 6.6.1", "values": {"volume": 14.88, "a": 4.455, "b": 2.719, "c": 4.913}}, {"method": "revPBE", "program": "our DFT code", "values": {"volume": 15.53, "a": 4.515, "b": 2.759, "c": 4.987}, "vCPU_hours": 0.16, "longest_run": "Our DFT code, revPBE relaxation (4 atoms, 3,366 k-points, 4 steps): 9 s on 16 vCPUs (AMD EPYC)"}, {"method": "RPBE", "program": "our DFT code", "values": {"volume": 15.59, "a": 4.521, "b": 2.762, "c": 4.994}, "vCPU_hours": 0.18, "longest_run": "Our DFT code, RPBE relaxation (4 atoms, 3,366 k-points, 5 steps): 11 s on 16 vCPUs (Intel Xeon)"}], "GGAs with dispersion forces": [{"method": "BEEF-vdW", "program": "VASP 6.6.1", "values": {"volume": 15.54, "a": 4.517, "b": 2.761, "c": 4.985}}, {"method": "optB86b-vdW", "program": "VASP 6.6.1", "values": {"volume": 15.15, "a": 4.481, "b": 2.737, "c": 4.942}}, {"method": "optB88-vdW", "program": "VASP 6.6.1", "values": {"volume": 15.44, "a": 4.506, "b": 2.755, "c": 4.976}}, {"method": "PBE+D3", "program": "our DFT code", "values": {"volume": 14.93, "a": 4.46, "b": 2.722, "c": 4.919}, "vCPU_hours": 0.16, "longest_run": "Our DFT code, PBE+D3 relaxation (4 atoms, 3,520 k-points, 6 steps): 10 s on 16 vCPUs (AMD EPYC)"}, {"method": "rev-vdW-DF2", "program": "VASP 6.6.1", "values": {"volume": 15.18, "a": 4.483, "b": 2.738, "c": 4.945}}, {"method": "revPBE+D3", "program": "our DFT code", "values": {"volume": 14.69, "a": 4.438, "b": 2.708, "c": 4.89}, "vCPU_hours": 0.16, "longest_run": "Our DFT code, revPBE+D3 relaxation (4 atoms, 3,520 k-points, 5 steps): 9 s on 16 vCPUs (AMD EPYC)"}, {"method": "rVV10", "program": "VASP 6.6.1", "values": {"volume": 15.84, "a": 4.548, "b": 2.779, "c": 5.015}}, {"method": "vdW-DF-cx", "program": "VASP 6.6.1", "values": {"volume": 14.96, "a": 4.464, "b": 2.725, "c": 4.921}}, {"method": "vdW-DF2", "program": "VASP 6.6.1", "values": {"volume": 16.68, "a": 4.616, "b": 2.83, "c": 5.107}}, {"method": "vdW-DF3-opt2", "program": "VASP 6.6.1", "values": {"volume": 15.14, "a": 4.48, "b": 2.736, "c": 4.941}}], "meta-GGAs": [{"method": "LAK", "program": "VASP 6.6.1", "values": {"volume": 15.63, "a": 4.521, "b": 2.76, "c": 5.01}}, {"method": "MS2", "program": "VASP 6.6.1", "values": {"volume": 14.88, "a": 4.455, "b": 2.714, "c": 4.922}}, {"method": "OFR2", "program": "VASP 6.6.1", "values": {"volume": 14.95, "a": 4.46, "b": 2.723, "c": 4.925}}, {"method": "revTPSS", "program": "VASP 6.6.1", "values": {"volume": 14.92, "a": 4.462, "b": 2.721, "c": 4.915}}, {"method": "r²SCAN", "program": "our DFT code", "values": {"volume": 15.12, "a": 4.476, "b": 2.729, "c": 4.952}, "vCPU_hours": 0.27, "longest_run": "Our DFT code, r²SCAN relaxation (4 atoms, 3,520 k-points, 6 steps): 38 s on 4 vCPUs (Intel Xeon 6975P-C)"}, {"method": "r²SCAN", "program": "VASP 6.6.1", "values": {"volume": 15.13, "a": 4.476, "b": 2.73, "c": 4.952}}, {"method": "r²SCAN", "program": "ABINIT 10.8.3", "values": {"volume": 15.21, "a": 4.484, "b": 2.737, "c": 4.958}}, {"method": "r²SCAN+D3", "program": "our DFT code", "values": {"volume": 14.93, "a": 4.458, "b": 2.717, "c": 4.929}, "vCPU_hours": 0.18, "longest_run": "Our DFT code, r²SCAN+D3 single point (8 atoms, 256 k-points, spin-polarised, light settings): 15 s on 4 vCPUs (AMD EPYC)"}, {"method": "r²SCAN+D4", "program": "our DFT code", "values": {"volume": 15.02, "a": 4.467, "b": 2.723, "c": 4.939}, "vCPU_hours": 0.2, "longest_run": "Our DFT code, r²SCAN+D4 single point (8 atoms, 256 k-points, spin-polarised, light settings): 19 s on 4 vCPUs (AMD EPYC)"}, {"method": "r²SCAN+rVV10", "program": "our DFT code", "values": {"volume": 14.99, "a": 4.465, "b": 2.721, "c": 4.937}, "vCPU_hours": 0.22, "longest_run": "Our DFT code, r²SCAN+rVV10 relaxation (4 atoms, 3,520 k-points, 5 steps): 13 s on 16 vCPUs (Intel Xeon)"}, {"method": "r²SCAN-L", "program": "VASP 6.6.1", "values": {"volume": 15.39, "a": 4.501, "b": 2.75, "c": 4.973}}, {"method": "SCAN", "program": "VASP 6.6.1", "values": {"volume": 14.85, "a": 4.452, "b": 2.709, "c": 4.926}}], "hybrid functionals": [{"method": "B3LYP", "program": "our DFT code", "values": {"volume": 15.58, "a": 4.509, "b": 2.754, "c": 5.018}, "vCPU_hours": 3.4, "longest_run": "Our DFT code, B3LYP relaxation (4 atoms, 432 k-points, 6 steps): 4.9 min on 16 vCPUs (Intel Xeon)"}, {"method": "HSE06", "program": "our DFT code", "values": {"volume": 14.9, "a": 4.447, "b": 2.71, "c": 4.943}, "vCPU_hours": 2.5, "longest_run": "Our DFT code, HSE06 single point (4 atoms, 432 k-points, spin-polarised): 4.4 min on 16 vCPUs (AMD EPYC)"}, {"method": "HSE06", "program": "VASP 6.6.1", "values": {"volume": 14.91, "a": 4.448, "b": 2.704, "c": 4.959}}, {"method": "HSE06+D3", "program": "our DFT code", "values": {"volume": 14.36, "a": 4.397, "b": 2.678, "c": 4.879}, "vCPU_hours": 2.1, "longest_run": "Our DFT code, HSE06+D3 relaxation (4 atoms, 432 k-points, 6 steps): 3.6 min on 16 vCPUs (AMD EPYC)"}, {"method": "HSEsol", "program": "our DFT code", "values": {"volume": 14.62, "a": 4.421, "b": 2.693, "c": 4.911}, "vCPU_hours": 3.4, "longest_run": "Our DFT code, HSEsol relaxation (4 atoms, 432 k-points, 6 steps): 7.2 min on 16 vCPUs (AMD EPYC)"}, {"method": "PBE0", "program": "our DFT code", "values": {"volume": 14.91, "a": 4.445, "b": 2.713, "c": 4.943}, "vCPU_hours": 4.1, "longest_run": "Our DFT code, PBE0 relaxation (4 atoms, 432 k-points, 5 steps): 8.9 min on 16 vCPUs (AMD EPYC)"}, {"method": "r²SCAN0", "program": "our DFT code", "values": {"volume": 14.79, "a": 4.435, "b": 2.704, "c": 4.932}, "vCPU_hours": 3.3, "longest_run": "Our DFT code, r²SCAN0 relaxation (4 atoms, 432 k-points, 5 steps): 4.5 min on 16 vCPUs (Intel Xeon)"}, {"method": "r²SCANh", "program": "our DFT code", "values": {"volume": 14.98, "a": 4.456, "b": 2.719, "c": 4.947}, "vCPU_hours": 2.7, "longest_run": "Our DFT code, r²SCANh relaxation (4 atoms, 432 k-points, 5 steps): 3.8 min on 16 vCPUs (Intel Xeon)"}]}, "without_a_value": [{"methods": ["PBE+U in our DFT code"], "why": "Our set-up doesn't run it: PBE+U's Hubbard U and elements' energies were fitted to oxides, and don't hold in an alloy."}]}